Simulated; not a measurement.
{"material": "amorphous HfO₂ on InGaP₂", "family": "amorphous insulators on silicon, germanium and other cubic channels", "design": {"channel": "InGaP2", "host": "Hf", "guest": "Hf", "share": 0.3, "nitrogen": 0}, "what": "one periodic stack of amorphous HfO₂ and InGaP₂(001), with two interfaces", "formula": "Ga24Hf42In24O96P40", "method": "A stack is periodic, with two abrupt interfaces on InGaP₂(001), and has no native oxide, interlayer, hydrogen or fixed charge. Both of the channel's faces end in Ga and In. The insulator has just enough extra anions to take the electrons of the faces' cut bonds. The channel is an unstrained, ordered cell of eight atoms, and not a random alloy. The insulator was melted and quenched between the faces by the learned potential PET-MAD, with every mass set to 25 u, under restraints that keep the channel whole, its back bonds free of anions, the anions apart and the film unpolarised. Then r²SCAN relaxed it for up to about eight steps at one k-point, with the channel's inner planes held, and lined up the two sides by the potentials at their atoms. The insulator's edges are medians over 6 cells of the glass alone, which PET-MAD quenched and r²SCAN relaxed. They are from PBE0 with 1/ε∞ of exact exchange, in one snapshot of PET-MAD's zero-point and 300 K vibrations. The channel's edges are HSE06's at r²SCAN's lattice, with the valence edge raised as spin–orbit coupling raises r²SCAN's. The code is our DFT code, but for the channel's lattice and spin–orbit shift and the glass's ε∞, which are VASP's.", "check_against_measurements": {"summary": "This method failed its check, against internal photoemission from one group on 12 channels and photoemission from seven groups on silicon. Between channels, a change in the insulator's conduction edge over the channel's valence edge was 0.68 eV off (root mean square), where 0.5 was allowed and predicting no change gives 0.70. A change of insulator was 0.69 eV off for electrons, against 0.64, and 0.87 for holes, against 0.92. Without silica, both were about twice as far off as predicting no change. Against internal photoemission, the conduction edges of insulators other than silica lay 0.5 eV too low on silicon, on average, and 0.5 eV too high on germanium. Barriers for holes were 0.7 eV too high on average, and Al₂O₃'s and HfO₂'s on silicon 0.9 to 2.3 eV too high. Nine of the alloy channels weren't compared, SiGe among them. The channel's gap, which the barrier for electrons subtracts, is unchecked, as are the density, the permittivity and the bonds.", "properties": {}}, "caveats": ["The potential feels no long-range field, and it sets where the ions near the interface end up, and so the interface's dipole. Melting eight pairs again in r²SCAN moved their mean barriers by up to 0.7 eV, and the standard errors leave that out.", "A stack has a gap if r²SCAN gives it over 0.3 eV at its one k-point. The others are averaged in, and the mean is unsound if they are the majority.", "By our own rule, a cell is partly crystallised if its cations' strongest Bragg peak is over half a perfect crystal's. Glassy ones have 0.15 to 0.4 of it, and some lie between.", "The hybrid's gaps of these glasses can miss those of real films by about 2 eV either way. Silica's is 9.9 eV against a measured 8.9 (Afanas'ev and Stesmans, 2000)."], "this_stack": {"electron_barrier_ev": 1.975, "hole_barrier_ev": 2.517, "r2scan_gap_at_one_k_point_ev": 2.109}, "mean_of_all_stacks": {"electron_barrier_ev": 2.104, "hole_barrier_ev": 2.387, "percent_with_a_gap": 100.0}, "partly_crystallised": false, "strongest_bragg_peak_of_the_cations": 0.285, "mean_atom_of_the_channel_faces": {"bonds_to_insulator_anions": 2.25, "bonds_to_insulator_cations": 0.062, "bonds_along_the_face": 0.0, "share_with_under_four_bonds": 0.0}, "largest_force_left_ev_angstrom": 0.071, "quench_ps": 14.1, "structure_from_learned_potential": {"lattice_angstrom": [[11.355, 0.0, 0.0], [0.0, 11.355, 0.0], [0.0, 0.0, 31.003]], "sites_fractional": [["Ga", 0.0002, 0.0015, 0.4597], ["In", 0.2829, 0.2741, 0.4576], ["Ga", 0.0084, 0.499, 0.4543], ["In", 0.2222, 0.7168, 0.4533], ["Ga", 0.5029, 0.9975, 0.4585], ["In", 0.7797, 0.2749, 0.4588], ["Ga", 0.5063, 0.508, 0.4546], ["In", 0.7383, 0.7304, 0.4586], ["P", 0.1225, 0.3693, 0.412], ["P", 0.3894, 0.1239, 0.4129], ["P", 0.1084, 0.8712, 0.4133], ["P", 0.3876, 0.6295, 0.4106], ["P", 0.6205, 0.3719, 0.4132], ["P", 0.8893, 0.1275, 0.4137], ["P", 0.6184, 0.8726, 0.4137], ["P", 0.8894, 0.6277, 0.4123], ["Ga", 0.0034, 0.2493, 0.3664], ["In", 0.2484, 0.9995, 0.3683], ["Ga", 0.9986, 0.7517, 0.3655], ["In", 0.252, 0.5001, 0.3656], ["Ga", 0.5033, 0.249, 0.3668], ["In", 0.7514, 0.0019, 0.3678], ["Ga", 0.5019, 0.7537, 0.3659], ["In", 0.751, 0.5009, 0.3666], ["P", 0.1144, 0.125, 0.3205], ["P", 0.3856, 0.375, 0.3205], ["P", 0.1144, 0.625, 0.3205], ["P", 0.3856, 0.875, 0.3205], ["P", 0.6144, 0.125, 0.3205], ["P", 0.8856, 0.375, 0.3205], ["P", 0.6144, 0.625, 0.3205], ["P", 0.8856, 0.875, 0.3205], ["Ga", 0.0, 0.0, 0.2747], ["In", 0.25, 0.25, 0.2747], ["Ga", 0.0, 0.5, 0.2747], ["In", 0.25, 0.75, 0.2747], ["Ga", 0.5, 0.0, 0.2747], ["In", 0.75, 0.25, 0.2747], ["Ga", 0.5, 0.5, 0.2747], ["In", 0.75, 0.75, 0.2747], ["P", 0.1144, 0.375, 0.2289], ["P", 0.3856, 0.125, 0.2289], ["P", 0.1144, 0.875, 0.2289], ["P", 0.3856, 0.625, 0.2289], ["P", 0.6144, 0.375, 0.2289], ["P", 0.8856, 0.125, 0.2289], ["P", 0.6144, 0.875, 0.2289], ["P", 0.8856, 0.625, 0.2289], ["Ga", 0.0, 0.25, 0.1831], ["In", 0.25, 0.0, 0.1831], ["Ga", 0.0, 0.75, 0.1831], ["In", 0.25, 0.5, 0.1831], ["Ga", 0.5, 0.25, 0.1831], ["In", 0.75, 0.0, 0.1831], ["Ga", 0.5, 0.75, 0.1831], ["In", 0.75, 0.5, 0.1831], ["P", 0.1144, 0.125, 0.1373], ["P", 0.3856, 0.375, 0.1373], ["P", 0.1144, 0.625, 0.1373], ["P", 0.3856, 0.875, 0.1373], ["P", 0.6144, 0.125, 0.1373], ["P", 0.8856, 0.375, 0.1373], ["P", 0.6144, 0.625, 0.1373], ["P", 0.8856, 0.875, 0.1373], ["Ga", 0.9948, 0.0093, 0.0928], ["In", 0.2519, 0.2492, 0.0884], ["Ga", 0.005, 0.4978, 0.0905], ["In", 0.2643, 0.7355, 0.0942], ["Ga", 0.5047, 0.9996, 0.092], ["In", 0.7487, 0.2509, 0.0888], ["Ga", 0.5063, 0.4935, 0.0885], ["In", 0.7551, 0.7469, 0.0912], ["P", 0.1255, 0.3859, 0.0419], ["P", 0.4009, 0.1238, 0.0449], ["P", 0.1296, 0.8818, 0.0602], ["P", 0.3913, 0.6205, 0.0425], ["P", 0.6187, 0.3716, 0.0386], ["P", 0.8928, 0.1363, 0.0392], ["P", 0.6302, 0.8853, 0.0454], ["P", 0.8908, 0.6239, 0.045], ["Ga", 0.9871, 0.2984, 0.9933], ["In", 0.2583, 0.9911, 0.0098], ["Ga", 0.0326, 0.7525, 0.0161], ["In", 0.2575, 0.5128, 0.9864], ["Ga", 0.5078, 0.2345, 0.9886], ["In", 0.7482, 0.0198, 0.9937], ["Ga", 0.5304, 0.7427, 0.0066], ["In", 0.7612, 0.501, 0.9931], ["Hf", 0.1675, 0.7309, 0.661], ["Hf", 0.889, 0.397, 0.5501], ["O", 0.6035, 0.1022, 0.9662], ["Hf", 0.1309, 0.7632, 0.9279], ["Hf", 0.6758, 0.6916, 0.7097], ["O", 0.6334, 0.6375, 0.9828], ["O", 0.6309, 0.094, 0.5981], ["O", 0.5982, 0.6906, 0.8558], ["O", 0.2287, 0.7681, 0.7285], ["Hf", 0.3838, 0.1308, 0.8369], ["O", 0.2922, 0.7272, 0.9001], ["O", 0.2747, 0.2565, 0.5262], ["O", 0.2928, 0.2793, 0.8728], ["O", 0.3807, 0.1297, 0.6357], ["O", 0.516, 0.0399, 0.8067], ["Hf", 0.131, 0.6256, 0.5539], ["Hf", 0.0245, 0.0286, 0.9382], ["O", 0.7504, 0.0531, 0.7609], ["Hf", 0.298, 0.693, 0.8365], ["Hf", 0.1214, 0.3002, 0.7166], ["Hf", 0.621, 0.1782, 0.5439], ["O", 0.2755, 0.994, 0.5694], ["O", 0.1262, 0.1485, 0.673], ["O", 0.1174, 0.088, 0.4856], ["O", 0.2602, 0.8968, 0.9512], ["O", 0.5727, 0.3031, 0.9365], ["O", 0.159, 0.1057, 0.9742], ["O", 0.6462, 0.969, 0.8789], ["O", 0.9818, 0.4062, 0.7216], ["O", 0.9135, 0.945, 0.5048], ["Hf", 0.383, 0.4099, 0.5487], ["O", 0.0166, 0.2623, 0.5617], ["O", 0.3606, 0.2694, 0.7945], ["O", 0.7544, 0.7457, 0.5281], ["O", 0.7099, 0.5093, 0.9268], ["O", 0.2205, 0.3949, 0.7564], ["O", 0.9139, 0.7162, 0.7863], ["Hf", 0.1927, 0.2338, 0.9272], ["Hf", 0.0873, 0.7117, 0.7685], ["O", 0.4974, 0.7652, 0.575], ["Hf", 0.3536, 0.8441, 0.5488], ["O", 0.7363, 0.849, 0.8122], ["O", 0.7039, 0.4903, 0.8157], ["O", 0.5539, 0.4743, 0.8723], ["Hf", 0.3987, 0.887, 0.9128], ["O", 0.3466, 0.8475, 0.6498], ["O", 0.2931, 0.9987, 0.7099], ["O", 0.4345, 0.7036, 0.7928], ["Hf", 0.9641, 0.5103, 0.6727], ["O", 0.2473, 0.042, 0.8149], ["O", 0.7669, 0.2605, 0.527], ["Hf", 0.6183, 0.6311, 0.5491], ["O", 0.0296, 0.7674, 0.5668], ["O", 0.9295, 0.9926, 0.7087], ["O", 0.7819, 0.5634, 0.6796], ["O", 0.6109, 0.6123, 0.6181], ["Hf", 0.4341, 0.6658, 0.6281], ["O", 0.0853, 0.367, 0.6515], ["O", 0.5949, 0.0982, 0.4895], ["Hf", 0.813, 0.9151, 0.8744], ["O", 0.8708, 0.5051, 0.8651], ["O", 0.0668, 0.6251, 0.8985], ["O", 0.1168, 0.5865, 0.4847], ["Hf", 0.159, 0.1374, 0.5425], ["Hf", 0.4336, 0.3653, 0.9038], ["Hf", 0.2472, 0.0183, 0.6367], ["O", 0.2426, 0.7431, 0.5176], ["O", 0.9017, 0.4037, 0.4832], ["O", 0.4664, 0.5578, 0.5371], ["Hf", 0.5668, 0.6141, 0.9212], ["O", 0.6235, 0.5993, 0.4812], ["Hf", 0.5346, 0.5501, 0.8084], ["O", 0.8435, 0.0071, 0.9326], ["O", 0.1195, 0.9024, 0.6626], ["O", 0.1241, 0.0936, 0.8877], ["O", 0.0402, 0.8924, 0.8919], ["O", 0.3593, 0.5138, 0.8412], ["O", 0.3563, 0.2726, 0.957], ["O", 0.1649, 0.8032, 0.824], ["Hf", 0.8608, 0.9157, 0.7667], ["O", 0.0875, 0.3827, 0.8552], ["O", 0.5133, 0.7209, 0.6866], ["O", 0.9156, 0.4249, 0.9634], ["Hf", 0.3983, 0.336, 0.7367], ["Hf", 0.5871, 0.0615, 0.7469], ["Hf", 0.3801, 0.8437, 0.7136], ["Hf", 0.6151, 0.1401, 0.9003], ["O", 0.768, 0.8351, 0.7105], ["O", 0.4224, 0.0594, 0.8982], ["O", 0.264, 0.7065, 0.5971], ["O", 0.0988, 0.082, 0.6002], ["O", 0.1735, 0.5882, 0.8022], ["O", 0.5073, 0.7847, 0.946], ["Hf", 0.1003, 0.9704, 0.8351], ["Hf", 0.2295, 0.4041, 0.8208], ["O", 0.6302, 0.0359, 0.6811], ["O", 0.4053, 0.855, 0.8497], ["O", 0.2987, 0.6085, 0.672], ["O", 0.5085, 0.2035, 0.7185], ["O", 0.5278, 0.8897, 0.7484], ["O", 0.9174, 0.9862, 0.827], ["Hf", 0.2437, 0.4665, 0.6379], ["O", 0.3977, 0.4074, 0.4809], ["O", 0.4214, 0.9069, 0.4964], ["O", 0.8588, 0.1465, 0.6439], ["O", 0.0194, 0.8627, 0.9707], ["Hf", 0.1085, 0.0154, 0.7209], ["Hf", 0.5522, 0.8419, 0.8141], ["Hf", 0.8008, 0.9919, 0.6638], ["O", 0.409, 0.4857, 0.6149], ["O", 0.7248, 0.4852, 0.5637], ["Hf", 0.0115, 0.4663, 0.9042], ["O", 0.5191, 0.2443, 0.8607], ["O", 0.0916, 0.5854, 0.6306], ["O", 0.4211, 0.5226, 0.9388], ["Hf", 0.7888, 0.6559, 0.8282], ["O", 0.0498, 0.9028, 0.7682], ["O", 0.4939, 0.4683, 0.7538], ["Hf", 0.7242, 0.4044, 0.8744], ["Hf", 0.7036, 0.4625, 0.6294], ["O", 0.7535, 0.2339, 0.8815], ["O", 0.6119, 0.3302, 0.6481], ["O", 0.8744, 0.4023, 0.6226], ["Hf", 0.0053, 0.2171, 0.6259], ["O", 0.2201, 0.4638, 0.5709], ["O", 0.6556, 0.667, 0.7717], ["O", 0.039, 0.6569, 0.7054], ["O", 0.8276, 0.9016, 0.611], ["O", 0.0091, 0.2244, 0.94], ["Hf", 0.5446, 0.1681, 0.6474], ["O", 0.167, 0.4112, 0.9384], ["O", 0.5037, 0.29, 0.5631], ["O", 0.9791, 0.5365, 0.5513], ["Hf", 0.8842, 0.8451, 0.5547], ["O", 0.0939, 0.1623, 0.7545], ["O", 0.2928, 0.343, 0.6834], ["O", 0.1447, 0.6661, 0.983], ["O", 0.8247, 0.7464, 0.8815]]}, "structure_after_r2scan": {"lattice_angstrom": [[11.355, 0.0, 0.0], [0.0, 11.355, 0.0], [0.0, 0.0, 31.003]], "sites_fractional": [["Ga", 0.9934, 0.9982, 0.4587], ["In", 0.2644, 0.2595, 0.4573], ["Ga", 0.0, 0.4944, 0.4542], ["In", 0.213, 0.713, 0.4533], ["Ga", 0.4892, 0.9867, 0.4588], ["In", 0.7708, 0.2733, 0.4577], ["Ga", 0.4912, 0.51, 0.4624], ["In", 0.7367, 0.7306, 0.459], ["P", 0.1144, 0.3659, 0.4114], ["P", 0.3845, 0.1199, 0.4129], ["P", 0.1032, 0.8687, 0.4128], ["P", 0.383, 0.6284, 0.4126], ["P", 0.6085, 0.3733, 0.4159], ["P", 0.8833, 0.1261, 0.4133], ["P", 0.6139, 0.8701, 0.4141], ["P", 0.8854, 0.6271, 0.4121], ["Ga", 0.999, 0.2464, 0.3656], ["In", 0.2453, 0.996, 0.368], ["Ga", 0.996, 0.749, 0.3649], ["In", 0.2502, 0.4974, 0.3668], ["Ga", 0.5008, 0.2477, 0.3677], ["In", 0.7474, 0.9986, 0.3677], ["Ga", 0.4986, 0.7502, 0.3664], ["In", 0.7449, 0.4962, 0.368], ["P", 0.1144, 0.125, 0.3205], ["P", 0.3856, 0.375, 0.3205], ["P", 0.1144, 0.625, 0.3205], ["P", 0.3856, 0.875, 0.3205], ["P", 0.6144, 0.125, 0.3205], ["P", 0.8856, 0.375, 0.3205], ["P", 0.6144, 0.625, 0.3205], ["P", 0.8856, 0.875, 0.3205], ["Ga", 0.0, 0.0, 0.2747], ["In", 0.25, 0.25, 0.2747], ["Ga", 0.0, 0.5, 0.2747], ["In", 0.25, 0.75, 0.2747], ["Ga", 0.5, 0.0, 0.2747], ["In", 0.75, 0.25, 0.2747], ["Ga", 0.5, 0.5, 0.2747], ["In", 0.75, 0.75, 0.2747], ["P", 0.1144, 0.375, 0.2289], ["P", 0.3856, 0.125, 0.2289], ["P", 0.1144, 0.875, 0.2289], ["P", 0.3856, 0.625, 0.2289], ["P", 0.6144, 0.375, 0.2289], ["P", 0.8856, 0.125, 0.2289], ["P", 0.6144, 0.875, 0.2289], ["P", 0.8856, 0.625, 0.2289], ["Ga", 0.0, 0.25, 0.1831], ["In", 0.25, 0.0, 0.1831], ["Ga", 0.0, 0.75, 0.1831], ["In", 0.25, 0.5, 0.1831], ["Ga", 0.5, 0.25, 0.1831], ["In", 0.75, 0.0, 0.1831], ["Ga", 0.5, 0.75, 0.1831], ["In", 0.75, 0.5, 0.1831], ["P", 0.1144, 0.125, 0.1373], ["P", 0.3856, 0.375, 0.1373], ["P", 0.1144, 0.625, 0.1373], ["P", 0.3856, 0.875, 0.1373], ["P", 0.6144, 0.125, 0.1373], ["P", 0.8856, 0.375, 0.1373], ["P", 0.6144, 0.625, 0.1373], ["P", 0.8856, 0.875, 0.1373], ["Ga", 0.9925, 0.0108, 0.0929], ["In", 0.2483, 0.2516, 0.0884], ["Ga", 0.0025, 0.4991, 0.0904], ["In", 0.2626, 0.7369, 0.0943], ["Ga", 0.5025, 0.0006, 0.0919], ["In", 0.7451, 0.2536, 0.0887], ["Ga", 0.5038, 0.4951, 0.0885], ["In", 0.7527, 0.7481, 0.0913], ["P", 0.1196, 0.3856, 0.0412], ["P", 0.394, 0.1224, 0.0447], ["P", 0.124, 0.8807, 0.0605], ["P", 0.3854, 0.6193, 0.0422], ["P", 0.6111, 0.3708, 0.0385], ["P", 0.887, 0.1362, 0.0392], ["P", 0.6248, 0.8845, 0.0452], ["P", 0.8846, 0.6224, 0.0449], ["Ga", 0.9759, 0.2977, 0.9936], ["In", 0.2475, 0.9922, 0.0093], ["Ga", 0.0243, 0.7531, 0.0166], ["In", 0.2476, 0.513, 0.9859], ["Ga", 0.496, 0.2315, 0.9884], ["In", 0.7391, 0.0202, 0.9938], ["Ga", 0.523, 0.7425, 0.0063], ["In", 0.7507, 0.5018, 0.9926], ["Hf", 0.1531, 0.728, 0.6613], ["Hf", 0.8741, 0.3921, 0.5492], ["O", 0.593, 0.0995, 0.9661], ["Hf", 0.1157, 0.7621, 0.9279], ["Hf", 0.6635, 0.6887, 0.7093], ["O", 0.6275, 0.6412, 0.9813], ["O", 0.6182, 0.0987, 0.5995], ["O", 0.5837, 0.6897, 0.855], ["O", 0.2141, 0.7631, 0.7285], ["Hf", 0.3681, 0.1325, 0.8369], ["O", 0.2761, 0.7283, 0.8997], ["O", 0.2588, 0.2514, 0.5277], ["O", 0.2786, 0.2803, 0.8728], ["O", 0.3675, 0.1251, 0.6367], ["O", 0.5019, 0.0421, 0.8074], ["Hf", 0.1132, 0.6224, 0.5537], ["Hf", 0.0114, 0.0279, 0.9386], ["O", 0.7354, 0.0506, 0.7612], ["Hf", 0.285, 0.6947, 0.836], ["Hf", 0.107, 0.2973, 0.7162], ["Hf", 0.6058, 0.1764, 0.5441], ["O", 0.2624, 0.9908, 0.5691], ["O", 0.1135, 0.1457, 0.6731], ["O", 0.1095, 0.0881, 0.4842], ["O", 0.2435, 0.9005, 0.9498], ["O", 0.5578, 0.2996, 0.9365], ["O", 0.1446, 0.1064, 0.9752], ["O", 0.6316, 0.9642, 0.8781], ["O", 0.9669, 0.4022, 0.7206], ["O", 0.9093, 0.9402, 0.5046], ["Hf", 0.3649, 0.4045, 0.5455], ["O", 0.0009, 0.2566, 0.5613], ["O", 0.3465, 0.2706, 0.7946], ["O", 0.7418, 0.7459, 0.5302], ["O", 0.6939, 0.5037, 0.9267], ["O", 0.2049, 0.3924, 0.756], ["O", 0.9002, 0.7125, 0.7864], ["Hf", 0.1793, 0.233, 0.9277], ["Hf", 0.0727, 0.7098, 0.7684], ["O", 0.4777, 0.7523, 0.5713], ["Hf", 0.3345, 0.8398, 0.5474], ["O", 0.7232, 0.8455, 0.8122], ["O", 0.6878, 0.488, 0.8155], ["O", 0.5386, 0.4741, 0.8724], ["Hf", 0.3839, 0.8865, 0.9129], ["O", 0.3348, 0.8427, 0.6507], ["O", 0.2789, 0.993, 0.7104], ["O", 0.4209, 0.7068, 0.7918], ["Hf", 0.9498, 0.5064, 0.6719], ["O", 0.2331, 0.0402, 0.8152], ["O", 0.752, 0.2568, 0.5259], ["Hf", 0.6078, 0.6281, 0.5476], ["O", 0.0092, 0.7606, 0.5698], ["O", 0.916, 0.9905, 0.7092], ["O", 0.7697, 0.5616, 0.6786], ["O", 0.5975, 0.6115, 0.6174], ["Hf", 0.4208, 0.667, 0.6279], ["O", 0.0725, 0.3644, 0.6508], ["O", 0.5743, 0.08, 0.4947], ["Hf", 0.8001, 0.9123, 0.8743], ["O", 0.8541, 0.5007, 0.8657], ["O", 0.0494, 0.624, 0.8994], ["O", 0.107, 0.5814, 0.4851], ["Hf", 0.1437, 0.1322, 0.5425], ["Hf", 0.4195, 0.3642, 0.9041], ["Hf", 0.2336, 0.0144, 0.6368], ["O", 0.2161, 0.7464, 0.5179], ["O", 0.8923, 0.3995, 0.4827], ["O", 0.4622, 0.544, 0.5264], ["Hf", 0.5544, 0.6133, 0.9208], ["O", 0.6251, 0.6001, 0.4805], ["Hf", 0.5201, 0.5512, 0.8081], ["O", 0.8302, 0.0057, 0.9322], ["O", 0.1062, 0.8992, 0.6628], ["O", 0.1115, 0.0917, 0.8884], ["O", 0.0237, 0.8913, 0.8918], ["O", 0.3456, 0.5169, 0.8407], ["O", 0.3421, 0.2709, 0.9572], ["O", 0.1501, 0.8022, 0.8239], ["Hf", 0.8465, 0.9141, 0.7667], ["O", 0.0738, 0.3843, 0.8547], ["O", 0.5008, 0.7183, 0.6872], ["O", 0.9057, 0.4252, 0.9638], ["Hf", 0.3829, 0.3368, 0.7367], ["Hf", 0.5727, 0.0633, 0.7474], ["Hf", 0.3672, 0.8382, 0.7149], ["Hf", 0.6001, 0.1367, 0.9001], ["O", 0.7526, 0.8335, 0.7107], ["O", 0.4097, 0.0592, 0.8979], ["O", 0.2481, 0.7078, 0.5969], ["O", 0.085, 0.0786, 0.6006], ["O", 0.1591, 0.5873, 0.8023], ["O", 0.4912, 0.7834, 0.9462], ["Hf", 0.0853, 0.9694, 0.8353], ["Hf", 0.2152, 0.4065, 0.8206], ["O", 0.616, 0.038, 0.6819], ["O", 0.3924, 0.8534, 0.8502], ["O", 0.2861, 0.6054, 0.6709], ["O", 0.4929, 0.2046, 0.719], ["O", 0.5132, 0.8925, 0.7489], ["O", 0.9029, 0.9847, 0.8267], ["Hf", 0.231, 0.4652, 0.6363], ["O", 0.3745, 0.3969, 0.4786], ["O", 0.3984, 0.8923, 0.4928], ["O", 0.8473, 0.1457, 0.6455], ["O", 0.0064, 0.8629, 0.9713], ["Hf", 0.0953, 0.0132, 0.7212], ["Hf", 0.5397, 0.8459, 0.8146], ["Hf", 0.7858, 0.9918, 0.6649], ["O", 0.3937, 0.4919, 0.6099], ["O", 0.7107, 0.4817, 0.5632], ["Hf", 0.9967, 0.4646, 0.9044], ["O", 0.5056, 0.2452, 0.8609], ["O", 0.0789, 0.5816, 0.6303], ["O", 0.409, 0.5218, 0.9395], ["Hf", 0.775, 0.6521, 0.8282], ["O", 0.0357, 0.9002, 0.7682], ["O", 0.4782, 0.4681, 0.7539], ["Hf", 0.7071, 0.3999, 0.8739], ["Hf", 0.6902, 0.4616, 0.6286], ["O", 0.7388, 0.2296, 0.8814], ["O", 0.5948, 0.3334, 0.6484], ["O", 0.86, 0.3979, 0.622], ["Hf", 0.9919, 0.2149, 0.6256], ["O", 0.2044, 0.4625, 0.5694], ["O", 0.6434, 0.6636, 0.7708], ["O", 0.0247, 0.6527, 0.7053], ["O", 0.8132, 0.904, 0.6119], ["O", 0.9962, 0.224, 0.9401], ["Hf", 0.5298, 0.1696, 0.6486], ["O", 0.1538, 0.411, 0.938], ["O", 0.4868, 0.2891, 0.5617], ["O", 0.963, 0.5323, 0.5504], ["Hf", 0.8709, 0.8462, 0.5558], ["O", 0.0794, 0.1607, 0.7545], ["O", 0.2808, 0.3443, 0.6825], ["O", 0.1358, 0.6676, 0.9831], ["O", 0.809, 0.7436, 0.8816]]}, "definitions": "The barrier for holes is the channel's valence edge less the insulator's, and that for electrons is the insulator's conduction edge less the channel's. By our own rule, the glass's valence edge passes over one filled level for every 20 anions, which in oxides usually puts it 0.2 to 0.7 eV under the highest, and with nitrogen can put it further. Its conduction edge passes over up to as many empty levels that are spread over fewer than ten atoms.", "run_times": ["r²SCAN and HSE06 on the channel's crystal in our DFT code (8 atoms): 85 s on 16 vCPUs (Intel Xeon).", "melt, quench and vibrations of the glass with PET-MAD, 6 runs (99 atoms): 858 to 1,550 s each on 4 vCPUs (AMD EPYC, Intel Xeon).", "r²SCAN relaxation of the glass in our DFT code, 6 runs (99 atoms): 121 to 575 s each on 16 vCPUs (AMD EPYC, Intel Xeon).", "levels of the glass in our DFT code, once with HSE06 and twice with dielectric-dependent PBE0, 6 runs (99 atoms): 457 to 883 s each on 16 vCPUs (AMD EPYC, Intel Xeon).", "melt and quench of the insulator on the channel with PET-MAD, 10 runs (226 atoms): 941 to 1,281 s each on 16 vCPUs (AMD EPYC).", "r²SCAN relaxation of the stack in our DFT code, 10 runs (226 atoms): 225 to 646 s each on 16 vCPUs (AMD EPYC, Intel Xeon)."]}